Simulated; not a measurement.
{"material": "3 layers of WSi₂N₄, stacked as AbBcBbA BcCaCcB CbBaBbC", "series": ["3 layers of WSi₂N₄: the stacking changes"], "method": "Plane-wave PAW DFT in VASP, with static nuclei and a dipole correction, for a free-standing stack. It's relaxed in r²SCAN+rVV10 at 550 eV and 15×15 k-points, and again in each of rev-vdW-DF2, optB86b-vdW and LDA, on that method's own lattice. The lattice is the lone layer's. HSE06-D3(BJ) gives single points on the r²SCAN+rVV10 structures, at 450 eV and 6×6 k-points. Levels are generalised Kohn–Sham ones, on the mesh and the lines of symmetry, or for HSE06 on its mesh and at the main method's edges and valleys. Spin–orbit coupling is left out unless it's named, and starts with spin were tried in r²SCAN+rVV10. Each layer's type of structure is assumed, and it may never have been made in that form. The stacking is chosen, and keeps its threefold symmetry. It needn't be the lowest. The FFT grids are set by hand, so that compared runs share them, and VASP warns wherever one is under its accurate size.", "definitions": "A stacking's letters are its planes' sites from the bottom, with capitals for the anions and a space between layers. Two layers are parallel if the sites run the same way from the first plane of each to its second. The binding energy is against the layers alone on the same lattice, per area of one interface, and a spacing is between the facing planes of atoms. The potential's step is the electrostatic potential in the vacuum above less that below, and so is positive where the dipole points up. An electron's vacuum level is that much higher below than above. The polarisation is the dipole per area, which is ε₀ times the step. The moved electrons are those that cross the middle of a gap as the layers are put together.", "known_errors": ["Against measurements, r²SCAN+rVV10's mean absolute error, as a share of their mean, is 16% for the steps of BN's and four dichalcogenides' parallel stacks of 2 to 6 layers (chiefly Wang et al., arXiv:2108.07659, and Cao et al., arXiv:2407.20303; 14 values, mostly too low; 18% in changes between like cases, with 13 of 16 the right way; mark met); 0.3% for hexagonal layers' lattice constants, against their bulk crystals' (11 values, mostly too high; 2.2% in changes between like cases, with 53 of 53 the right way; mark met); 1.6% for the distances between layers' middles, against their bulk crystals' (13 values, mostly too high; 3.4% in changes between like cases, with 67 of 67 the right way; mark met). The marks are our own, and were set beforehand.", "r²SCAN+rVV10's steps are 10% off measured ones in bilayers and 20% in thicker stacks, for BN and dichalcogenides. It puts MoS₂'s above those of WS₂, MoSe₂ and WSe₂, where the one study of all four puts it lowest.", "The LDA has no long-range dispersion. Its binding energies in an early sample of bilayers differ from r²SCAN+rVV10's by 34% (144 cases, mostly below, and 50% at worst).", "Band edges and gaps weren't checked against measurements. These methods' gaps, HSE06's included, are usually under a free layer's quasiparticle gap."], "layers": [{"layer": "WSi₂N₄", "structure": "of MoSi₂N₄'s type", "r²SCAN+rVV10": {"own_lattice_constant_A": 2.895, "strain_percent": 0.0, "size_of_its_own_step_V": 0.0}}], "each_layer_against_the_one_below": ["parallel", "antiparallel"], "lattice_constant_A": {"r²SCAN+rVV10": 2.895, "rev-vdW-DF2": 2.909, "optB86b-vdW": 2.908, "LDA": 2.885}, "binding_energy_meV_per_A2": {"r²SCAN+rVV10": 28.86, "LDA": 11.23}, "spacings_from_the_bottom_A": {"r²SCAN+rVV10": [2.994, 2.896], "rev-vdW-DF2": [2.997, 2.892], "optB86b-vdW": [2.99, 2.886], "LDA": [3.001, 2.851]}, "potential's_step_mV": {"r²SCAN+rVV10": 133.2, "rev-vdW-DF2": 139.6, "optB86b-vdW": 141.0, "LDA": 139.7, "HSE06-D3(BJ)": 128.9}, "methods_agree_on_its_sign": "yes", "polarisation_pC_per_m": {"r²SCAN+rVV10": 1.179, "rev-vdW-DF2": 1.236, "optB86b-vdW": 1.248, "LDA": 1.237, "HSE06-D3(BJ)": 1.141}, "rise_of_the_mean_potential_at_the_atoms_from_each_layer_to_the_next_mV": {"r²SCAN+rVV10": [136.5, -1.9], "rev-vdW-DF2": [141.4, -0.6], "rev-vdW-DF2 with spin–orbit coupling": [141.4, -0.7], "optB86b-vdW": [142.8, -0.5], "LDA": [142.0, -0.7], "HSE06": [132.3, -2.1]}, "electrons_moved_up_across_each_gap_1e12_per_cm2": {"r²SCAN+rVV10": [-2.69, 0.0]}, "gap_eV": {"r²SCAN+rVV10": 2.112, "rev-vdW-DF2": 1.927, "rev-vdW-DF2 with spin–orbit coupling": 1.9, "optB86b-vdW": 1.93, "LDA": 1.913, "HSE06": 2.594}, "valence_and_conduction_edges_against_the_vacuum_above_eV": {"r²SCAN+rVV10": [-5.073, -2.961], "rev-vdW-DF2": [-5.204, -3.277], "rev-vdW-DF2 with spin–orbit coupling": [-5.219, -3.319], "optB86b-vdW": [-5.164, -3.234], "LDA": [-5.193, -3.279], "HSE06": [-5.42, -2.826]}, "their_places": {"r²SCAN+rVV10": ["Γ, with 88%, 12% and 1% on the layers from the bottom", "K, with 0%, 92% and 8% on the layers from the bottom"], "rev-vdW-DF2 with spin–orbit coupling": ["Γ, with 88%, 11% and 1% on the layers from the bottom", "K, with 0%, 50% and 50% on the layers from the bottom"], "HSE06": ["Γ, with 88%, 11% and 1% on the layers from the bottom", "K, with 0%, 86% and 14% on the layers from the bottom"]}, "r²SCAN+rVV10_structure": {"cell_A": [[2.5073, -1.4476, 0.0], [2.5073, 1.4476, 0.0], [0.0, 0.0, 42.0]], "fractional_positions": {"N": "0.0000 0.0000 0.1810; 0.3333 0.3333 0.2340; 0.3333 0.3333 0.2938; 0.0000 0.0000 0.3467; 0.3333 0.3333 0.4180; 0.6667 0.6667 0.4709; 0.6667 0.6667 0.5307; 0.3333 0.3333 0.5836; 0.6667 0.6667 0.6525; 0.3333 0.3333 0.7054; 0.3333 0.3333 0.7652; 0.6667 0.6667 0.8182", "Si": "0.3333 0.3333 0.1927; 0.3333 0.3333 0.3351; 0.6667 0.6667 0.4296; 0.6667 0.6667 0.5720; 0.3333 0.3333 0.6641; 0.3333 0.3333 0.8065", "W": "0.6667 0.6667 0.2639; 0.0000 0.0000 0.5008; 0.0000 0.0000 0.7353"}}, "run_times": ["r²SCAN+rVV10 relaxation in VASP, 3 runs (7 atoms): 162 to 227 s each on 16 vCPUs (AMD EPYC).", "r²SCAN+rVV10 relaxation in VASP, 2 runs (21 atoms): 406 to 3,516 s each on 32 vCPUs (AMD EPYC).", "r²SCAN+rVV10 single point and bands in VASP (21 atoms): 1,260 s on 32 vCPUs (Intel Xeon).", "rev-vdW-DF2 relaxation in VASP, 2 runs (7 atoms): 110 to 322 s each on 8 vCPUs (AMD EPYC).", "rev-vdW-DF2 relaxation in VASP (21 atoms): 904 s on 32 vCPUs (AMD EPYC).", "rev-vdW-DF2 single point and bands in VASP (21 atoms): 341 s on 32 vCPUs (AMD EPYC).", "rev-vdW-DF2 single point and bands with spin–orbit coupling in VASP (21 atoms): 2,301 s on 32 vCPUs (AMD EPYC).", "optB86b-vdW relaxation in VASP, 2 runs (7 atoms): 127 to 283 s each on 8 vCPUs (AMD EPYC).", "optB86b-vdW relaxation in VASP (21 atoms): 1,005 s on 32 vCPUs (AMD EPYC).", "optB86b-vdW single point and bands in VASP (21 atoms): 543 s on 32 vCPUs (Intel Xeon).", "LDA relaxation in VASP, 2 runs (7 atoms): 108 to 152 s each on 8 vCPUs (AMD EPYC).", "LDA relaxation in VASP (21 atoms): 1,076 s on 32 vCPUs (AMD EPYC).", "LDA single point and bands in VASP (21 atoms): 210 s on 32 vCPUs (Intel Xeon).", "r²SCAN+rVV10 single points with spin in VASP (21 atoms): 953 s on 32 vCPUs (Intel Xeon).", "r²SCAN+rVV10 single points of the layers, together and alone, in VASP (21 atoms): 703 s on 32 vCPUs (AMD EPYC).", "HSE06-D3(BJ) single point in VASP (21 atoms): 1,369 s on 32 vCPUs (AMD EPYC)."]}